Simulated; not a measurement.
{"formula": "Mg3AgSn2", "space_group": "P4/mmm", "property": "electric field gradients and quadrupole couplings", "method": {"name": "r²SCAN", "program": "dft", "known_error": "In our tests on 74 crystals, 83 quadrupole couplings of various elements lay typically 10% from the measured ones, and within 25% four times in five, though small ones can be far off."}, "notes": ["Spin–orbit coupling is left out, which can move the gradients at and beside Sn. In our tests it moved some heavy elements' by next to nothing, and Bi's in Bi₂Se₃ by over half."], "caution": "Some of these results are doubtful; see the notes after them.", "values": {"sites": null}, "structure": {"cell": {"a": 3.298, "c": 11.981}, "sites": [["Mg", "1a", 0, 0, 0], ["Mg", "2g", 0, 0, 0.3616], ["Ag", "1d", 0.5, 0.5, 0.5], ["Sn", "2h", 0.5, 0.5, 0.1804]], "relaxed_in": "r²SCAN", "starting_structure": "a calculated one from the Alexandria database"}, "ground_state": {"method": "r²SCAN", "program": "dft", "energy_above_hull_meV_per_atom": 108, "magnetic_order": "none"}, "notes_on_the_results": {"notes": ["The gradients are for atoms at rest. Vzz is the tensor's principal value of largest size, in 10²¹ V/m², and η its asymmetry. C_Q is the size of eQVzz/h, for ²⁵Mg, which has spin 5/2 and Q = +199 mb (Stone, IAEA, INDC(NDS)-0833, 2021). A site's number counts its element's sites in the structure's order. None is given as a value, since a gradient at Mg didn't settle.", "The gradient at Mg1 didn't settle, since its Vzz of about +0.17 changes by 0.05 on a coarser mesh of k-points.", "At Mg2, Vzz = +0.175 along c and η = 0, so ²⁵Mg has C_Q = 0.844 MHz and its highest NQR line at 0.253 MHz. A coarser mesh of k-points changes it by 7%.", "Vzz at other sites: Ag +4.23, Sn −7.03.", "At another element's site that isn't called unsure, a coarser mesh of k-points may change the gradient by up to a quarter, or by 0.04 × 10²¹ V/m² where it is small."]}, "run_times": {"this_property": ["r²SCAN single point with electric field gradients (6 atoms, 3,240 k-points): 14 s on 16 vCPUs (AMD EPYC).", "r²SCAN single point with electric field gradients (6 atoms, 1,452 k-points): 19 s on 4 vCPUs (AMD EPYC).", "Together these used 5.0 vCPU-minutes."]}}